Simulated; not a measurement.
{"formula": "SrLaCuSi3", "space_group": "Fmmm", "property": "plasma frequency and Fermi velocity", "method": {"name": "r²SCAN", "program": "The DFT code and BoltzTraP2 26.3.1", "known_error": "In our tests on 28 metals, its plasma frequencies missed the measured ones by 13% in the median and were mostly too high, most of all in the magnets Fe and FeSn, at 1.7 and 2.6 times the measured."}, "notes": ["BoltzTraP2 interpolated the bands from 381 irreducible k-points. The sums over the Fermi surface are at 300 K, without spin–orbit coupling. The plasma frequency is Drude's, unscreened. All electrons are taken to have one mean free path λ, which isn't calculated. Correlations that make electrons heavier are left out."], "values": {"plasma_frequency_eV": 2.95, "rms_fermi_velocity_1e5_m_per_s": 4.0, "resistivity_times_mean_free_path_1e-16_ohm_m2": 24.4, "lowest_plasma_frequency_eV": 2.11, "highest_plasma_frequency_eV": 3.41, "resistivity_times_mean_free_path_along_best_axis_1e-16_ohm_m2": 18.1, "resistivity_times_mean_free_path_along_worst_axis_1e-16_ohm_m2": 47.1}, "structure": {"cell": {"a": 8.169, "b": 9.062, "c": 14.191}, "sites": [["Sr", "8f", 0.25, 0.25, 0.25], ["La", "8h", 0, 0.2423, 0], ["Cu", "8i", 0, 0, 0.333], ["Si", "8i", 0, 0, 0.1668], ["Si", "16n", 0.2447, 0, 0.4167]], "relaxed_in": "r²SCAN", "starting_structure": "a calculated one from the Open Quantum Materials Database"}, "ground_state": {"method": "r²SCAN", "program": "dft", "energy_above_hull_meV_per_atom": 10, "magnetic_order": "none"}, "notes_on_the_results": {"notes": ["The plasma frequency is 3.41 eV along c, 3.16 along a and 2.11 along b, with a root mean square of 2.95. On their own k-mesh, these sums have 0.45 states per eV and atom at the Fermi level.", "The resistivity times λ is 18.1 × 10⁻¹⁶ Ω m² along c, 21.4 along a and 47.1 along b, with a harmonic mean of 24.4."]}, "run_times": {"this_property": ["r²SCAN single point with band energies, 5 runs (12 atoms, 189 k-points): from 10 s (bands at 62 k-points) to 30 s (bands at 381 k-points) on 16 vCPUs (AMD EPYC), summing to 89 s.", "BoltzTraP2, band interpolation and Boltzmann transport, 3 runs (12 atoms, 4 bands): from 3 s (62 irreducible k-points) to 4 s (381 irreducible k-points) on 4 vCPUs (AMD EPYC), summing to 10 s.", "Together these used 24 vCPU-minutes."]}}